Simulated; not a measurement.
{"material": "amorphous Ti₃₈Nb₃₆Ge₂₆ oxide", "family": "optical oxide films and glasses", "design": {"base": "Ti", "second": "Ge", "second_percent": 26, "third": "Nb", "third_percent": 36, "fourth": null, "fourth_percent": 0}, "nominal_atomic_percent": {"Ge": 8.18, "Nb": 11.32, "O": 68.55, "Ti": 11.95}, "method": "One cell of this glass, which learned potentials quenched from the melt and DFT then relaxed. One cell's values scatter about the glass's. Springs kept the hot anions from pairing. So fast a quench leaves more disorder than a real glass has, and the composition may really crystallise or unmix. VASP then calculated the cells in r²SCAN+rVV10 at one k-point, without spin. A cell counts as relaxed if no force is over 0.15 eV/Å. A learned potential proposes how the ions follow a strain or a field, and directions in which it slides are pinned. That can leave one cell's modulus a fifth too high. The moduli are Voigt's averages, an upper bound. Neighbours are counted within 1.32 times the cation's usual distance to its three nearest anions, and their means are over the cations. The mean bond length averages each kind of bond's median. The formation energy is from the elements' crystals and molecules, whose runs had their own cutoff and k-meshes, with no correction. The electrons' responses are plain r²SCAN's. The spectrum is of independent electrons on a finer mesh, with the empty bands raised by HSE06's shift. Tauc's line is fitted where α is 30,000 to 200,000 per cm, and no gap is given where it ends well below the cells' lowest transitions. The index is at 633 nm, from ε∞ in a finite field, with that spectrum's dispersion.", "check_against_measurements": {"summary": "Against measurements on dense films and bulk glasses of oxides and oxynitrides, this method's mean error, and its root-mean-square error in a change, were: density 1% low and 5% (45 cases); Young's modulus 18% low and 21% (29 cases); index 1% high and 3% (34 cases); dielectric constant κ 3% low and 37% (76 cases); Tauc gap 13% low and 23% (31 cases, and 1 with no value). Over amorphous materials of all sorts, they were 1% high and 2% for 50 bond lengths, and 1% high and 13% for 53 coordination numbers. No formation energy or thermal conductivity was compared.", "properties": {"density": {"bar": "met", "least_change_taken_as_resolved": "12%"}, "Young's modulus": {"bar": "missed, with an error in a change of 21% (23% among films), against a bar of 11% and 64% for predicting no change", "least_change_taken_as_resolved": "26%"}, "refractive index": {"bar": "missed, with an error in a change of 4.1% among films, against a bar of 3.5% and 19% for predicting no change", "least_change_taken_as_resolved": "7%"}, "dielectric constant κ": {"bar": "missed, with an error in a change of 37% (45% among films), against a bar of 15% and 90% for predicting no change", "least_change_taken_as_resolved": "57%"}, "Tauc gap": {"bar": "missed, with an error in a change of 23%, against a bar of 9% and 39% for predicting no change", "least_change_taken_as_resolved": "26%"}, "mean bond length": {"bar": "missed, with an error in a change of 2.7% among films, against a bar of 2% and 22% for predicting no change", "least_change_taken_as_resolved": "4%"}, "mean coordination number": {"bar": "missed, with an error in a change of 13% (15% among films), against a bar of 10% and 69% for predicting no change", "least_change_taken_as_resolved": "17%"}}}, "atoms_in_the_cell": {"Ge": 9, "Nb": 10, "O": 67, "Ti": 12}, "density_g_per_cm3": 4.229, "youngs_modulus_gpa": 90.451, "mean_coordination": 5.258, "mean_bond_length_angstrom": 1.883, "formation_energy_ev_per_atom": -2.692, "static_dielectric_constant": 17.925, "refractive_index": 2.141, "tauc_gap_ev": 4.311, "bulk_modulus_gpa": 67.865, "shear_modulus_gpa": 35.391, "electronic_dielectric_constant": 4.367, "hse06_gap_between_levels_at_gamma_ev": 4.435, "failures": [], "structure_from_the_learned_potential": {"cubic_cell_side_angstrom": 10.82, "positions_angstrom": {"Ge": [[0.077, 6.71, 7.719], [4.987, 3.331, 1.014], [1.614, 4.824, 2.965], [1.644, 8.144, 9.839], [1.875, 5.309, 6.048], [10.414, 1.694, 5.174], [9.246, 4.322, 6.789], [5.297, 2.627, 4.152], [8.726, 5.802, 9.878]], "Nb": [[9.781, 9.883, 6.874], [9.603, 3.026, 1.904], [6.558, 8.033, 3.465], [7.254, 0.088, 5.094], [4.177, 6.652, 0.988], [7.283, 8.715, 0.217], [2.477, 1.724, 10.067], [3.59, 10.215, 4.708], [9.838, 1.6, 8.877], [10.65, 9.436, 1.591]], "O": [[2.142, 5.546, 1.392], [5.733, 7.364, 0.036], [6.348, 9.055, 1.795], [1.904, 9.158, 8.488], [5.445, 9.879, 4.588], [6.049, 6.903, 4.915], [8.83, 9.423, 1.309], [7.968, 9.517, 6.697], [7.874, 6.829, 2.891], [3.308, 0.161, 9.695], [0.212, 9.333, 5.504], [6.883, 0.82, 6.71], [9.762, 3.317, 8.219], [4.972, 4.98, 1.489], [4.627, 7.432, 2.533], [2.843, 2.289, 7.991], [5.547, 4.176, 4.866], [2.916, 7.869, 0.163], [6.855, 8.584, 9.027], [8.555, 7.304, 10.704], [7.238, 4.936, 9.754], [4.202, 5.794, 9.681], [1.768, 3.984, 9.512], [2.302, 3.238, 3.099], [1.296, 1.217, 4.94], [2.916, 0.228, 3.213], [7.667, 1.689, 8.98], [2.798, 8.603, 4.617], [7.493, 3.954, 7.119], [0.626, 3.235, 1.029], [10.676, 4.844, 2.869], [5.159, 3.472, 8.302], [8.361, 5.423, 5.434], [4.139, 1.746, 5.15], [0.681, 8.358, 2.824], [7.102, 10.577, 10.452], [9.198, 0.385, 5.031], [0.932, 6.577, 9.322], [1.413, 7.085, 6.476], [9.655, 3.227, 5.453], [6.373, 2.745, 0.101], [7.787, 9.208, 4.14], [10.529, 1.019, 7.008], [10.534, 2.182, 3.327], [3.164, 5.237, 7.237], [0.135, 5.14, 6.76], [4.878, 2.399, 2.468], [9.224, 10.579, 8.686], [0.677, 1.262, 9.645], [6.032, 6.149, 7.473], [9.242, 5.938, 8.173], [2.046, 5.885, 4.327], [9.309, 2.217, 10.761], [3.076, 10.702, 6.52], [0.354, 0.305, 1.935], [3.821, 3.146, 10.542], [5.323, 10.614, 8.29], [0.397, 8.97, 10.721], [4.293, 8.231, 8.131], [8.389, 4.197, 2.596], [9.904, 4.964, 0.03], [1.952, 3.569, 5.708], [6.724, 1.603, 4.162], [10.196, 8.309, 7.786], [2.461, 1.403, 1.049], [10.264, 6.867, 4.478], [8.205, 1.615, 1.958]], "Ti": [[7.635, 1.428, 0.285], [9.122, 5.718, 3.712], [0.921, 4.718, 0.066], [7.038, 10.513, 8.356], [6.821, 3.412, 8.77], [6.471, 5.412, 5.88], [3.564, 4.351, 8.751], [2.609, 2.004, 6.22], [3.569, 9.926, 8.146], [1.658, 1.528, 2.722], [5.483, 7.161, 8.85], [0.945, 7.935, 4.671]]}}, "structure_relaxed_by_dft": {"cubic_cell_side_angstrom": 10.823, "positions_angstrom": {"Ge": [[0.058, 6.719, 7.72], [4.985, 3.351, 1.018], [1.63, 4.814, 2.946], [1.649, 8.167, 9.836], [1.846, 5.282, 6.047], [10.423, 1.707, 5.124], [9.231, 4.323, 6.767], [5.285, 2.621, 4.169], [8.723, 5.797, 9.892]], "Nb": [[9.8, 9.888, 6.84], [9.649, 3.075, 1.855], [6.56, 8.041, 3.486], [7.271, 0.064, 5.092], [4.185, 6.677, 0.996], [7.297, 8.73, 0.222], [2.419, 1.775, 10.125], [3.608, 10.197, 4.731], [9.815, 1.597, 8.858], [10.656, 9.403, 1.621]], "O": [[2.175, 5.555, 1.381], [5.735, 7.387, 0.029], [6.368, 9.05, 1.81], [1.906, 9.203, 8.495], [5.466, 9.838, 4.624], [6.049, 6.904, 4.93], [8.839, 9.438, 1.308], [7.983, 9.507, 6.667], [7.884, 6.834, 2.901], [3.29, 0.231, 9.718], [0.178, 9.298, 5.461], [6.923, 0.819, 6.721], [9.758, 3.311, 8.193], [5.01, 5.01, 1.47], [4.632, 7.443, 2.552], [2.818, 2.272, 7.993], [5.526, 4.169, 4.901], [2.926, 7.887, 0.154], [6.866, 8.607, 9.034], [8.554, 7.304, 10.719], [7.245, 4.907, 9.775], [4.188, 5.822, 9.672], [1.767, 4.006, 9.466], [2.323, 3.226, 3.079], [1.297, 1.174, 4.922], [2.979, 0.204, 3.226], [7.678, 1.687, 8.988], [2.785, 8.601, 4.621], [7.477, 3.96, 7.129], [0.685, 3.25, 0.95], [10.69, 4.836, 2.798], [5.149, 3.461, 8.327], [8.338, 5.424, 5.435], [4.117, 1.742, 5.16], [0.673, 8.26, 2.803], [7.125, 10.594, 10.467], [9.209, 0.389, 4.995], [0.934, 6.592, 9.325], [1.405, 7.071, 6.475], [9.642, 3.232, 5.42], [6.352, 2.724, 0.098], [7.824, 9.204, 4.139], [10.526, 1.008, 6.998], [10.579, 2.207, 3.286], [3.177, 5.202, 7.199], [0.109, 5.138, 6.766], [4.887, 2.412, 2.472], [9.205, 10.578, 8.674], [0.636, 1.282, 9.666], [6.019, 6.158, 7.499], [9.232, 5.953, 8.187], [2.047, 5.866, 4.322], [9.298, 2.264, 10.769], [3.077, 10.71, 6.527], [0.395, 0.25, 2.011], [3.774, 3.193, 10.582], [5.334, 10.645, 8.317], [0.397, 8.966, 10.745], [4.289, 8.288, 8.164], [8.392, 4.211, 2.557], [9.912, 4.963, 0.047], [1.872, 3.538, 5.699], [6.706, 1.584, 4.18], [10.214, 8.338, 7.798], [2.467, 1.37, 1.081], [10.281, 6.791, 4.489], [8.249, 1.63, 1.984]], "Ti": [[7.645, 1.436, 0.332], [9.105, 5.691, 3.7], [0.947, 4.759, 0.033], [7.066, 10.526, 8.353], [6.821, 3.4, 8.778], [6.451, 5.418, 5.902], [3.575, 4.375, 8.75], [2.586, 1.994, 6.243], [3.572, 10.004, 8.185], [1.689, 1.489, 2.761], [5.471, 7.2, 8.86], [0.945, 7.891, 4.654]]}}, "run_times": ["melt and quench on the learned potential PET-MAD-S 1.6 (with VASP's single points, to correct its pressure), 6 runs (98 to 102 atoms): 4,888 to 8,259 s each on 4 vCPUs (AMD EPYC, Intel Xeon).", "r²SCAN+rVV10 relaxation in VASP, 6 runs (98 to 102 atoms): 801 to 4,302 s each on 16 vCPUs (AMD EPYC, Intel Xeon).", "r²SCAN response to a field in VASP, 4 runs (98 to 102 atoms): 2,058 to 2,855 s each on 16 vCPUs (AMD EPYC, Intel Xeon).", "r²SCAN+rVV10 force constants in VASP, 4 runs (98 to 102 atoms): 1,522 to 2,235 s each on 16 vCPUs (AMD EPYC, Intel Xeon).", "r²SCAN+rVV10 elastic constants in VASP, 6 runs (98 to 102 atoms): 1,863 to 3,617 s each on 16 vCPUs (AMD EPYC, Intel Xeon).", "HSE06 levels in VASP, 4 runs (98 to 102 atoms): 302 to 402 s each on 16 vCPUs (AMD EPYC, Intel Xeon).", "r²SCAN optical spectrum in VASP, 4 runs (98 to 102 atoms): 947 to 1,424 s each on 16 vCPUs (AMD EPYC, Intel Xeon)."]}